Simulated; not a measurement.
{"formula": "Ba3In2(PO4)4", "space_group": "P2_1/c", "property": "electronic permittivity and Born charges", "method": {"name": "HSE06 perturbation theory, with the ions held, on the structure from r²SCAN", "program": "dft", "known_error": "In our tests of HSE06 on 19 crystals without moments, the electronic permittivity was typically 2% from the measured one, and at worst 35% too low."}, "notes": ["The indices and the reflectance, at normal incidence, hold well below the gap and above the vibrations, and the polarisability is by Clausius and Mossotti's relation. A single permittivity is a mean over directions, and the single index and the reflectance follow from the mean electronic permittivity. The principal indices are listed lowest first, and the birefringence is their spread.", "Tensors have x along a and y in the plane of a and b, and a Born tensor is that of the atom at its site's listed position, with a row for each direction of the field. An element's sites are numbered in the structure's order.", "The structure's stability wasn't tested in HSE06.", "The remaining notes are on the crystal's structure and ground state.", "The gap in r²SCAN is typically 20 to 30% too narrow, by our tests."], "values": {"electronic_permittivity": 2.86, "refractive_index": 1.69, "principal_refractive_indices": [1.685, 1.685, 1.7], "birefringence": 0.015, "reflectance_below_the_gap": 0.066, "electronic_polarisability_Å3_per_formula_unit": 32.3, "electronic_permittivity_tensor": [[2.84, 0, -0.01], [0, 2.84, 0], [-0.01, 0, 2.89]], "born_charges_e": [{"site": "Ba1", "mean": 2.7, "tensor": [[2.57, -0.24, -0.08], [-0.13, 2.62, -0.26], [-0.05, -0.21, 2.9]]}, {"site": "Ba2", "mean": 2.73, "tensor": [[2.77, 0.04, -0.06], [0.02, 2.51, 0.08], [-0.04, 0.07, 2.92]]}, {"site": "In", "mean": 3.56, "tensor": [[3.49, -0.19, 0.13], [0.17, 3.63, -0.06], [-0.21, 0.07, 3.56]]}, {"site": "P1", "mean": 3.45, "tensor": [[3.14, 0.05, -0.27], [-0.08, 3.59, -0.14], [0.09, 0, 3.62]]}, {"site": "P2", "mean": 3.54, "tensor": [[3.78, 0.06, -0.09], [-0.19, 3.38, 0.3], [0.39, 0.01, 3.48]]}, {"site": "O1", "mean": -1.89, "tensor": [[-1.64, 0.43, -0.07], [0.45, -2.31, 0.46], [-0.08, 0.47, -1.73]]}, {"site": "O2", "mean": -1.86, "tensor": [[-1.82, -0.49, 0.49], [-0.49, -1.88, 0.3], [0.39, 0.2, -1.88]]}, {"site": "O3", "mean": -1.77, "tensor": [[-2.0, -0.44, 0.32], [-0.46, -1.8, 0.03], [0.33, 0.11, -1.51]]}, {"site": "O4", "mean": -1.76, "tensor": [[-1.32, 0.22, -0.33], [0.21, -1.45, 0.12], [-0.45, 0.11, -2.53]]}, {"site": "O5", "mean": -1.85, "tensor": [[-1.53, -0.03, -0.1], [0, -1.21, 0.27], [-0.23, 0.31, -2.82]]}, {"site": "O6", "mean": -1.79, "tensor": [[-1.91, 0.65, 0.25], [0.59, -1.91, -0.37], [0.17, -0.42, -1.55]]}, {"site": "O7", "mean": -1.84, "tensor": [[-2.68, -0.52, -0.12], [-0.57, -1.6, -0.09], [-0.22, -0.11, -1.24]]}, {"site": "O8", "mean": -1.87, "tensor": [[-1.57, 0.54, -0.1], [0.47, -2.25, -0.6], [-0.13, -0.53, -1.79]]}]}, "structure": {"cell": {"a": 8.781, "b": 9.673, "c": 9.177, "beta": 114.71}, "sites": [["Ba", "2a", 0, 0, 0], ["Ba", "4e", 0.2705, 0.1823, 0.4373], ["In", "4e", 0.2593, 0.6292, 0.2601], ["P", "4e", 0.0432, 0.6308, 0.8623], ["P", "4e", 0.4157, 0.5855, 0.679], ["O", "4e", 0.0356, -0.0085, 0.7193], ["O", "4e", 0.0849, 0.7039, 0.733], ["O", "4e", 0.081, 0.221, 0.6046], ["O", "4e", 0.2019, 0.5918, 0.0118], ["O", "4e", 0.2942, 0.623, 0.5063], ["O", "4e", 0.341, 0.0366, 0.232], ["O", "4e", 0.4068, 0.0554, 0.8098], ["O", "4e", 0.4396, 0.7131, 0.7908]], "relaxed_in": "r²SCAN", "starting_structure": "a calculated one from the Materials Project"}, "ground_state": {"method": "r²SCAN", "program": "dft", "energy_above_hull_meV_per_atom": 0, "magnetic_order": "none"}, "run_times": {"this_property": ["HSE06 single point (50 atoms, 6 k-points): 35 s on 16 vCPUs (AMD EPYC).", "HSE06 DFPT permittivity and Born charges with their ground state (50 atoms, 6 k-points, further k-points of its own for the field's response): 2.9 min on 32 vCPUs (AMD EPYC).", "Together these used 1.7 vCPU-hours."]}}